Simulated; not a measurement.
{"formula": "Mg(NH3)2Cl2", "space_group": "C2/m", "property": "point defect", "of": {"defect": "Mn on Mg's site"}, "method": {"name": "DD-RSH-CAM supercell at one k-point, with the atoms held where r²SCAN+rVV10 left them after a search in PBEsol, and corrected for its size", "program": "VASP 6.6.1, with our DFT code for the band gap and the permittivities, and pydefect 0.10.1 for the correction", "known_error": "Only four levels of V to Ni in semiconductors were checked, which were 0.5 eV from measured ones on average and up to 1.2."}, "notes": ["Charges from +3 to −3 were calculated, in a supercell of 88 atoms whose images lie 10.9 Å apart. There, at one mean-value k-point, away from Γ, VASP relaxed 44 defect structures with PBEsol, and then, with r²SCAN+rVV10, the best at each charge that the defect held. A relaxation stops, often at its first step in the second functional, once it is predicted to gain under 4 meV more in the first or 8 meV in the second, and that gain is counted. One that runs out of steps may have up to 50 meV left. The size correction (after Kumagai and Oba) uses a static permittivity of 4.0 to 5.5 by axis.", "Only the nearest neighbours are listed, so longer bonds may be left out.", "The remaining notes are on the crystal's structure and ground state.", "The gap in r²SCAN+rVV10 is typically 20 to 30% too narrow, by our tests."], "caution": "Some of these results are doubtful; see the notes after them.", "values": {"host_band_gap_eV": 8.67, "stable_charges": [2, 1, 0], "further_charges_may_be_stable": true, "transition_levels": [{"charges": "+2/+1", "above_valence_band_eV": 0.09, "below_conduction_band_eV": 8.58}, {"charges": "+1/0", "above_valence_band_eV": 2.12, "below_conduction_band_eV": 6.55}]}, "structure": {"cell": {"a": 8.066, "b": 8.049, "c": 3.724, "beta": 90.97}, "sites": [["Mg", "2a", 0, 0, 0], ["N", "4i", 0.2654, 0, 0.0079], ["H", "4i", 0.316, 0, 0.7599], ["H", "8j", 0.1851, 0.3989, 0.8645], ["Cl", "4h", 0, 0.2162, 0.5]], "relaxed_in": "r²SCAN+rVV10", "starting_structure": "a calculated one from the Materials Project"}, "ground_state": {"method": "r²SCAN+rVV10", "program": "our DFT code", "energy_above_hull_meV_per_atom": 0, "magnetic_order": "none"}, "notes_on_the_results": {"notes": ["The perfect crystal gains by a distortion that a defect or a carrier set off in another calculation, so it is probably unstable at 0 K, and these numbers are for the undistorted form.", "VASP then ran DD-RSH-CAM on five of the defect's structures and on the perfect cell, with the atoms held. Those are the states that were stable in r²SCAN or might become so, with any other spin that lay lowest in PBEsol but that neither of the two could hold, and the hybrid hasn't tested any other charge. The valence-band top is the perfect cell's highest level, moved by r²SCAN's step from its k-point to the true top, and the gap of 8.7 eV is DD-RSH-CAM's by our DFT code. DD-RSH-CAM's share of exact exchange falls from 100% at short range to 39% at long range, which is the inverse of the crystal's electronic permittivity, and is half way between at 0.4 Å.", "As the Fermi level rises through the gap, the defect's charge goes from +2 to +1, then 0. (+2/+1) lies 0.09 eV above the valence-band top and 8.58 eV below the conduction-band bottom. (+1/0) lies 2.12 eV above the valence-band top and 6.55 eV below the conduction-band bottom. No negative state was found to be stable in the gap.", "Counting from the valence-band top, the study from r²SCAN+rVV10's energies, in HSE06's gap of 6.4 eV, has (+2/+1) at 0.17 eV; (+1/0) at 1.91 eV. That puts (+2/+1) 6.20 eV and (+1/0) 4.46 eV below HSE06's conduction-band bottom.", "At a charge of +2, with three unpaired electrons and 83% of the atoms' spin on one Mn, it has 2 N at 2.04 Å and 4 Cl at 2.26 Å, where Mg had 2 N at 2.14 Å and 4 Cl at 2.55 Å. At a charge of +1, with four unpaired electrons and 95% of the atoms' spin on one Mn, it has 2 N at 2.03 Å and 4 Cl at 2.41 to 2.44 Å, where Mg had 2 N at 2.14 Å and 4 Cl at 2.55 Å. At a charge of 0, with five unpaired electrons and 98% of the atoms' spin on one Mn, it has 2 N at 2.18 Å and 4 Cl at 2.58 Å, where Mg had 2 N at 2.14 Å and 4 Cl at 2.55 Å.", "In DD-RSH-CAM some of the charge is in a band at a charge of −1, so that state is left out.", "At a charge of +3 the run of a structure that isn't among the stable ones in r²SCAN didn't finish soundly, and is left out.", "At a charge of −2 at least one starting structure didn't settle, or rearranged the whole cell, and is left out. Where Mn has a partly filled d or f shell, its levels are less sure, since its structures and spins come from semilocal functionals, and a hybrid too can misplace such a shell. That near the valence-band top, and at so high a charge, (+2/+1) may not lie in the gap at all, given the error of the correction for the cell's size.", "The remaining notes are on the crystal's structure and ground state.", "The crystal's relaxation began in space group C2 with 11 atoms in the primitive cell, and ended within 0.03 Å of the higher symmetry of space group C2/m."]}, "run_times": {"this_property": ["Our DFT code, r²SCAN DFPT permittivity and Born charges with their ground state (11 atoms, 72 k-points, further k-points of its own for the field's response): 7 s on 16 vCPUs (Intel Xeon).", "Our DFT code, RPA@r²SCAN dielectric matrix at one q-point with its ground state (11 atoms, 4 k-points, 1,085 empty bands, 150 eV screening cutoff): 17 s on 16 vCPUs (Intel Xeon).", "Our DFT code, DD-RSH-CAM single point (11 atoms, 54 k-points): 14 s on 16 vCPUs (Intel Xeon).", "Our DFT code, r²SCAN single point, 2 runs (11 atoms): 6 s (72 k-points) and 12 s (320 k-points) on 4 vCPUs (Intel Xeon).", "Our DFT code, r²SCAN single point with band energies, 3 runs (11 atoms): from 7 s (72 k-points, bands at 5 k-points) to 11 s (72 k-points, bands at 151 k-points) on 4 vCPUs (Intel Xeon), summing to 27 s.", "Our DFT code, HSE06 single point (11 atoms, 54 k-points): 15 s on 16 vCPUs (Intel Xeon).", "Our DFT code, r²SCAN DFPT Γ-point phonons, permittivity and Born charges with their ground state (11 atoms, 72 k-points, further k-points of its own for the field's response): 19 s on 16 vCPUs (Intel Xeon).", "pydefect, finite-size charge corrections, 50 runs: 2 to 5 s each on 4 vCPUs, summing to 2.2 min.", "Its runs, timed or not, include those on the perfect crystal, and the semilocal search for the defect's structures."]}}